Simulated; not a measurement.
{"formula": "SrBiO3", "space_group": "C2/c", "property": "point defect", "of": {"defect": "O vacancy", "site": ["O", "8f", 0.1759, 0.027, 0.3736]}, "method": {"name": "DD-RSH-CAM supercell at one k-point, with the atoms held where r²SCAN left them after a search in PBEsol, and corrected for its size", "program": "VASP 6.6.1, with our DFT code for the band gap and the permittivities, and pydefect 0.10.1 for the correction", "known_error": "Seven anion vacancies' levels were 0.2 eV from measured ones on average."}, "notes": ["VASP then ran DD-RSH-CAM on four of the defect's structures and on the perfect cell, with the atoms held. Those are the states that were stable in r²SCAN or might become so, and the hybrid hasn't tested any other charge. The valence-band top is the perfect cell's highest level, moved by r²SCAN's step from its k-point to the true top, and the gap of 1.7 eV is DD-RSH-CAM's by our DFT code. These values leave out spin–orbit coupling, which narrows the ground state's gap by 0.07 eV. DD-RSH-CAM's share of exact exchange falls from 100% at short range to 15% at long range, which is the inverse of the crystal's electronic permittivity, and is half way between at 0.4 Å.", "In our tests on nine oxides of Zn, Cd or main-group metals, DD-RSH-CAM's gap was always wider than the measured one, by 0.7 eV on average. So this gap may be too wide, and levels may lie nearer one edge or both than is given."], "caution": "Some of these results are doubtful; see the notes after them.", "structure": {"cell": {"a": 10.582, "b": 6.047, "c": 10.328, "beta": 109.21}, "sites": [["Sr", "8f", 0.1371, 0.2038, 0.6311], ["Bi", "4c", 0.25, 0.25, 0], ["Bi", "4e", 0, 0.276, 0.25], ["O", "8f", 0.0786, 0.2313, 0.0647], ["O", "8f", 0.1523, 0.4587, 0.8309], ["O", "8f", 0.1759, 0.027, 0.3736]], "relaxed_in": "r²SCAN", "starting_structure": "a calculated one from the Alexandria database"}, "values": {"host_band_gap_eV": 1.74, "stable_charges": [2, 0, -2], "further_charges_may_be_stable": true, "transition_levels": [{"charges": "+2/0", "above_valence_band_eV": 0.61, "below_conduction_band_eV": 1.13}, {"charges": "0/-2", "above_valence_band_eV": 1.28, "below_conduction_band_eV": 0.46}]}, "ground_state": {"method": "r²SCAN", "program": "our DFT code", "energy_above_hull_meV_per_atom": 14, "magnetic_order": "none"}, "notes_on_the_results": {"notes": ["Charges from +2 to −2 were calculated, in a supercell of 60 atoms whose images lie 10.3 Å apart. There, at one mean-value k-point, away from Γ, VASP relaxed 14 defect structures with PBEsol, and then, with r²SCAN, the best at each charge that the defect held. A relaxation stops, often at its first step in the second functional, once it is predicted to gain under 4 meV more in the first or 8 meV in the second, and that gain is counted. One that runs out of steps may have up to 50 meV left. The size correction (after Kumagai and Oba) uses a static permittivity of 23 to 31 by axis. Of three sites it is on the one that is lowest at a charge of 0, by 0.03 and 0.11 eV in PBEsol. Its other charges were started only there, and on another site its levels may differ.", "As the Fermi level rises through the gap, the defect's charge seems to go from +2 to 0, then −2. (+2/0) lies 0.61 eV above the valence-band top and 1.13 eV below the conduction-band bottom. It takes more than one electron at once, and there the charge +1 lies at most 0.61 eV higher (which is what a free hole adds to the charge of 0), so the size of any negative U isn't known. (0/−2) lies 1.28 eV above the valence-band top and 0.46 eV below the conduction-band bottom. It takes more than one electron at once (negative U), and there the charge −1 lies 0.21 eV higher.", "Counting from the valence-band top, the study from r²SCAN's energies, in HSE06's gap of 1.4 eV, has (+2/0) at 0.34 eV; (0/−2) at 1.17 eV. That puts (+2/0) 1.05 eV and (0/−2) 0.22 eV below HSE06's conduction-band bottom. Not all of that study's levels are settled.", "At a charge of 0, its 2 nearest Bi (at first 2.11 to 2.41 Å away) move about 0.1 Å inwards. At a charge of −2, its 2 nearest Bi (at first 2.11 to 2.41 Å away) move about 0.15 Å inwards. At a charge of +2, its 2 nearest Bi (at first 2.11 to 2.41 Å away) move about 0.1 Å inwards.", "At a charge of 0, DD-RSH-CAM leaves a force of 1.0 eV/Å, net of any in the perfect cell, on an atom, so that state might gain up to some tenths of an eV by relaxing.", "The study in r²SCAN has these doubts, which the hybrid hasn't tested. A separate search, for the crystal's doping limits, found this defect lower, with a formation energy at the valence-band top of −1.86 eV at a charge of +4, −0.97 eV at +3, 3.31 eV at −2 and 6.06 eV at −4, though perhaps on another site. So a stable charge or a level may be missing or wrong here.", "The remaining notes are on the crystal's structure and ground state.", "The crystal lies 14 meV per atom above another structure of this formula, a measured one (COD 1008815) in space group P2_1/c.", "At its size, the gap in r²SCAN is typically 20 to 40% too narrow, by our tests, and can be under half the real one."]}, "run_times": {"this_property": ["Our DFT code, r²SCAN DFPT permittivity and Born charges with their ground state (20 atoms, 72 k-points, further k-points of its own for the field's response): 3.5 min on 16 vCPUs (Intel Xeon).", "Our DFT code, RPA@r²SCAN dielectric matrix at one q-point with its ground state (20 atoms, 3 k-points, 1,302 empty bands, 150 eV screening cutoff): 31 s on 16 vCPUs (AMD EPYC).", "Our DFT code, DD-RSH-CAM single point (20 atoms, 64 k-points): 4.1 min on 16 vCPUs (AMD EPYC).", "Our DFT code, DD-RSH-CAM's screened stand-in single point with band energies (20 atoms, 64 k-points, bands at 2 k-points): 4.5 min on 16 vCPUs (Intel Xeon).", "Our DFT code, r²SCAN single point (20 atoms, 32 k-points): 10 s on 4 vCPUs (AMD EPYC).", "Our DFT code, HSE06 single point with band energies (20 atoms, 64 k-points, bands at 2 k-points): 3.6 min on 16 vCPUs (Intel Xeon).", "Our DFT code, r²SCAN single point with band energies (20 atoms, 64 k-points, bands at 4 k-points): 13 s on 4 vCPUs (AMD EPYC).", "Our DFT code, r²SCAN DFPT Γ-point phonons, permittivity and Born charges with their ground state (20 atoms, 72 k-points, further k-points of its own for the field's response): 2.0 min on 16 vCPUs (AMD EPYC).", "pydefect, finite-size charge corrections, 16 runs: 2 to 3 s each on 4 vCPUs, summing to 39 s.", "Its runs, timed or not, include those on the perfect crystal, and the semilocal search for the defect's structures."]}}